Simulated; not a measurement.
{"formula": "Rb2LiNiCl6", "space_group": "P-3m1", "property": "phonon spectrum", "method": {"name": "harmonic phonons by finite displacements in r²SCAN+U+rVV10", "program": "The DFT code for the forces and phonopy 4.13 for the interpolation, with our own scripts for the force constants and sums", "known_error": "In our tests on crystals that r²SCAN makes magnetic metals, the highest optical frequency at Γ, without any longitudinal shift, was typically 4% from the measured one and at worst 19% (12 crystals), but it gave a stable ferromagnet (hcp Co) a large imaginary mode in two programs."}, "notes": ["The force constants are from frozen waves at 4 distinct wavevectors, on a superlattice that is at least 11 Å across. The softest waves were calculated again with more k-points.", "The electrons are smeared by 0.15 eV, which weakens any anomaly that comes from the Fermi surface.", "The sums over the modes are given whether or not the crystal survives to each temperature, and leave out anharmonicity, thermal expansion, the electrons' part and the spins' part.", "The k-points can move a metal's low modes far: in our tests a denser mesh raised one by half in one metal, and made a large imaginary one real in another.", "The spectrum is that of this magnetic state, and weak moments that the real metal lacks could hide an instability.", "An instability that the Fermi surface causes between the calculated wavevectors could be missed, as could a weak one to a uniform strain.", "The Debye temperature is that of a Debye spectrum with the same mean frequency, and can lie far from the usual one, which rests on the sound waves.", "Wavevectors q are in the reciprocal axes of the conventional cell.", "The remaining notes are on the crystal's structure and ground state.", "r²SCAN+U+rVV10 can choose the wrong magnetic order, or give one to a crystal that really has none."], "caution": "Some of these results are doubtful; see the notes after them.", "values": {"has_imaginary_modes": false, "highest_frequency_cm-1": 357, "optical_frequencies_at_gamma_cm-1": [55, 60, 61, 61, 82, 86, 86, 87, 87, 115, 115, 138, 152, 152, 178, 178, 181, 181, 197, 199, 237, 237, 252, 263, 289, 289, 352], "frequencies_at_zone_boundary_cm-1": {"M": [27, 45, 46, 53, 57, 71, 71, 75, 85, 87, 94, 101, 115, 141, 147, 152, 152, 166, 172, 176, 178, 192, 192, 211, 238, 238, 255, 288, 293, 356], "A": [35, 35, 48, 50, 54, 54, 86, 86, 88, 88, 94, 102, 102, 108, 131, 140, 140, 152, 180, 180, 189, 189, 211, 214, 261, 261, 272, 272, 283, 349], "L": [44, 51, 52, 53, 72, 74, 76, 85, 90, 92, 97, 103, 106, 115, 135, 136, 140, 151, 172, 176, 183, 184, 186, 203, 261, 265, 268, 269, 276, 348]}, "dispersion_cm-1": {"(ζ, 0, 0)": {"ζ = 0": [0, 0, 0, 55, 60, 61, 61, 82, 86, 86, 87, 87, 115, 115, 138, 152, 152, 178, 178, 181, 181, 197, 199, 237, 237, 252, 263, 289, 289, 352], "ζ = 1/4*": [11, 25, 47, 52, 55, 63, 71, 79, 82, 83, 92, 97, 114, 132, 139, 150, 153, 172, 176, 179, 180, 195, 197, 227, 237, 240, 260, 288, 292, 354], "ζ = 1/2": [27, 45, 46, 53, 57, 71, 71, 75, 85, 87, 94, 101, 115, 141, 147, 152, 152, 166, 172, 176, 178, 192, 192, 211, 238, 238, 255, 288, 293, 356]}, "(ζ, ζ, 0)": {"ζ = 0": [0, 0, 0, 55, 60, 61, 61, 82, 86, 86, 87, 87, 115, 115, 138, 152, 152, 178, 178, 181, 181, 197, 199, 237, 237, 252, 263, 289, 289, 352], "ζ = 1/3*": [28, 47, 47, 59, 59, 60, 69, 83, 83, 96, 96, 98, 134, 134, 142, 150, 150, 169, 169, 182, 182, 188, 188, 195, 239, 239, 254, 291, 291, 357], "ζ = 1/2": [27, 45, 46, 53, 57, 71, 71, 75, 85, 87, 94, 101, 115, 141, 147, 152, 152, 166, 172, 176, 178, 192, 192, 211, 238, 238, 255, 288, 293, 356]}, "(0, 0, ζ)": {"ζ = 0": [0, 0, 0, 55, 60, 61, 61, 82, 86, 86, 87, 87, 115, 115, 138, 152, 152, 178, 178, 181, 181, 197, 199, 237, 237, 252, 263, 289, 289, 352], "ζ = 1/4*": [18, 18, 41, 51, 61, 61, 77, 87, 87, 87, 93, 93, 100, 100, 135, 150, 150, 177, 177, 178, 185, 185, 207, 229, 247, 247, 277, 283, 283, 350], "ζ = 1/2": [35, 35, 48, 50, 54, 54, 86, 86, 88, 88, 94, 102, 102, 108, 131, 140, 140, 152, 180, 180, 189, 189, 211, 214, 261, 261, 272, 272, 283, 349]}}, "density_of_states": {"bin_width_cm-1": 20, "percent_of_modes": [0, 3, 10, 10, 15, 5, 6, 8, 9, 9, 3, 2, 5, 6, 5, 0, 0, 3]}, "mean_frequency_cm-1": 149, "mean_frequency_by_element_cm-1": {"Rb": 65, "Li": 272, "Ni": 202, "Cl": 147}, "debye_temperature_of_the_mean_frequency_K": 286, "widest_gap_cm-1": 55, "branch_groups": [{"branches": 29, "range_cm-1": [0, 293], "kinetic_energy_percent": {"Cl": 62, "Rb": 21, "Ni": 10}}, {"branches": 1, "range_cm-1": [348, 357], "kinetic_energy_percent": {"Li": 88}}], "zero_point_energy_meV_per_atom": 27.7, "vibrational_free_energy_meV_per_atom": {"50 K": 27, "100 K": 21, "200 K": -2, "298 K": -37, "600 K": -186, "1000 K": -444}, "vibrational_entropy_J_per_K_mol_atoms": {"50 K": 6.0, "100 K": 15.3, "200 K": 29.1, "298 K": 38.3, "600 K": 55.2, "1000 K": 67.9}, "isochoric_heat_capacity_J_per_K_mol_atoms": {"50 K": 9.6, "100 K": 17.1, "200 K": 22.2, "298 K": 23.6, "600 K": 24.6, "1000 K": 24.8}, "isochoric_specific_heat_at_298_K_J_per_g_K": 0.526, "mean_on_site_force_constant_N_per_m": {"Rb": 24, "Li": 32, "Ni": 168, "Cl": 53}, "rms_displacement_along_one_axis_at_298_K_Å": null, "rms_displacement_along_one_axis_at_0_K_Å": null, "rms_displacement_by_axis_at_298_K_Å": null}, "structure": {"cell": {"a": 6.794, "c": 5.929}, "sites": [["Rb", "2d", "1/3", "2/3", 0.257], ["Li", "1a", 0, 0, 0], ["Ni", "1b", 0, 0, 0.5], ["Cl", "6i", 0.1616, 0.8384, 0.7308]], "relaxed_in": "r²SCAN+U+rVV10 (U = 2.4 eV on Ni)", "starting_structure": "a calculated one, made by putting other elements into a structure from the Materials Project or the Crystallography Open Database and relaxing it with the learned potential PET-OMat"}, "ground_state": {"method": "r²SCAN+U+rVV10", "program": "dft", "energy_above_hull_meV_per_atom": 44, "magnetic_order": "ferromagnetic", "kind_of_order_is_decided_in_this_method": false}, "notes_on_the_results": {"notes": ["No mode is imaginary at the wavevectors that were calculated. Between them the interpolation dips to 7i cm⁻¹ in a few modes, which is probably its own error. Calculated directly at q = (1/8, 0, 0), where it gave 6i, the lowest mode is 8 cm⁻¹.", "The zone's boundary is listed only where a wave doubles the cell. The softest mode there has 68% of its kinetic energy on Cl and 20% on Ni, and moves the atoms mostly along c.", "The displacements are unsettled and may be far off, and the sums at 50 to 200 K are less sure than the rest, since they rest on the longest waves, which the interpolation makes too soft.", "It's calculated as a metal, without LO–TO splitting, so if the real crystal has a gap, the top of each band of modes may be too low.", "The forces are those of its calculated ferromagnetic order at 0 K.", "The dispersion's lines are in the reciprocal axes of the conventional cell, and run from Γ up to the wave that doubles the primitive cell. A point with * is interpolated, which is least sure for the lowest branches, and can make a real mode imaginary. Here the interpolation may well make the lowest modes too soft.", "The remaining notes are on the crystal's structure and ground state.", "The magnetic order is undecided, since the lowest states are too close to rank with confidence.", "The crystal comes out as a metal with its U, which suits insulators: a U favours moments, and an order of charges or orbitals that would open a gap can be missed."]}, "run_times": {"this_property": ["r²SCAN+U+rVV10 single point, 60 runs (spin-polarised): from 19 s (10 atoms, 384 k-points) to 13 min (80 atoms, 50 k-points) on 16 vCPUs (Intel Xeon), summing to 4.1 h.", "r²SCAN+U+rVV10 single point (80 atoms, 50 k-points, spin-polarised): 9.3 min on 32 vCPUs (Intel Xeon).", "phonopy, phonon spectrum and thermal properties from given force constants (10 atoms): 2 s on 4 vCPUs (Intel Xeon).", "phonopy, phonon density of states from given force constants (10 atoms): 2 s on 4 vCPUs (Intel Xeon).", "phonopy, phonon dispersion from given force constants (10 atoms): 2 s on 4 vCPUs (Intel Xeon).", "Together these used 71 vCPU-hours."]}}